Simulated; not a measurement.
{"formula": "Ba2SrCaSe4", "space_group": "P2/m", "property": "lattice thermal conductivity", "of": {"temperature_K": 600}, "method": {"name": "the phonons' Boltzmann equation with three-phonon, four-phonon and isotope scattering, and wave-like tunnelling between branches, on forces from r²SCAN+rVV10", "program": "The DFT code, phono3py 4.13 and FourPhonon 1.3, with our own scripts for the force constants", "known_error": "In our test of r²SCAN near 300 K on 44 crystals that are bonded in three dimensions, it lay typically 13% above single crystals' measured values and 50% above polycrystals', and one in ten was off by a factor of 2."}, "notes": ["Ba and Sr are ordered here on sites with like surroundings, over which a real sample may mix them at random. The conductivity is the ordered model's. Scattering by disorder is left out, so the disordered alloy's may be several times lower, above all where it mixes unlike masses.", "The conductivity is a mean over directions, for the perfect lattice as it is at 0 K, whether or not that survives to this temperature.", "The force constants were fitted to the forces in 178 randomly displaced supercells, with Born charges found by perturbation theory with r²SCAN.", "The strongest bonds set the cubic forces' share, which says little of a loosely held atom.", "The carriers' medians are weighted by the heat that each mode carries, and that of the free path needn't be the product of the other two. These medians follow whichever modes still carry the heat, so more scattering can raise them.", "Branches are counted from the lowest at each wavevector.", "The phonons' mesh has 1,377 wavevectors, and a listed mode's share of the heat is that of all its equivalent wavevectors together. The modes nearest Γ also stand for the longer waves that the mesh misses, so their shares, and those of the lowest frequencies, depend on the mesh. The four-phonon rates are sampled at random, so the lifetime and share of a mode that is scattered mostly that way can be far off.", "Tunnelling between branches is in the conductivity, and is left out of the shares of the heat and of the medians.", "An element's sites are numbered in the order in which the structure lists them.", "Wavevectors q are in the reciprocal axes of the conventional cell.", "The remaining notes are on the crystal's structure and ground state.", "The gap in r²SCAN+rVV10 is typically 20 to 30% too narrow, by our tests."], "values": {"conductivity_W_per_m_K": 2.3, "conductivity_by_axis_W_per_m_K": {"a": 2.2, "b": 2.5, "c": 2.2}, "principal_conductivities_W_per_m_K": [2.1, 2.2, 2.5], "isotopically_pure_conductivity_W_per_m_K": 2.3, "conductivity_in_100_nm_grains_W_per_m_K": 1.7, "conductivity_by_axis_within_one_100_nm_grain_W_per_m_K": {"a": 1.6, "b": 1.8, "c": 1.6}, "frequency_below_which_heat_is_carried_in_100_nm_grains_cm-1": {"50%": 55, "90%": 104}, "percent_of_heat_by_the_lowest_three_branches_in_100_nm_grains": 64, "lattice_thermal_diffusivity_mm2_per_s": 1.8, "isochoric_heat_capacity_MJ_per_m3_K": 1.29, "heat_carriers": {"median_free_path_nm": 18, "median_speed_km_per_s": 2.0, "median_lifetime_ps": 8.6, "percent_of_heat_capacity_that_carries_half_the_heat": 2.1}, "frequency_below_which_heat_is_carried_cm-1": {"50%": 45, "90%": 95}, "percent_of_heat_by_frequency_cm-1": {"0 to 20": 22, "20 to 40": 21, "40 to 60": 25, "60 to 80": 16, "80 to 100": 8, "100 to 120": 5, "over 120": 4}, "percent_of_heat_by_branch": {"1": 39, "2": 19, "3": 16, "4": 5, "5": 5, "6": 2, "7 to 24": 15}, "modes_that_carry_the_most_heat": [{"branch": 1, "at": "q = (0, 1/17, 0)", "equivalent_wavevectors": 2, "frequency_cm-1": 9, "speed_km_per_s": 2.0, "lifetime_ps": 510, "percent_of_heat": 3.8}, {"branch": 1, "at": "q = (0, 1/17, 1/9)", "equivalent_wavevectors": 4, "frequency_cm-1": 14, "speed_km_per_s": 2.0, "lifetime_ps": 190, "percent_of_heat": 2.7}, {"branch": 1, "at": "q = (1/9, 1/17, 0)", "equivalent_wavevectors": 4, "frequency_cm-1": 13, "speed_km_per_s": 2.0, "lifetime_ps": 180, "percent_of_heat": 2.4}, {"branch": 2, "at": "q = (1/9, 0, −1/9)", "equivalent_wavevectors": 2, "frequency_cm-1": 12, "speed_km_per_s": 2.0, "lifetime_ps": 250, "percent_of_heat": 2.1}, {"branch": 1, "at": "q = (1/9, 0, −1/9)", "equivalent_wavevectors": 2, "frequency_cm-1": 12, "speed_km_per_s": 2.0, "lifetime_ps": 250, "percent_of_heat": 2.1}, {"branch": 3, "at": "q = (0, 0, 1/9)", "equivalent_wavevectors": 2, "frequency_cm-1": 20, "speed_km_per_s": 3.9, "lifetime_ps": 47, "percent_of_heat": 1.5}, {"branch": 3, "at": "q = (1/9, 0, 0)", "equivalent_wavevectors": 2, "frequency_cm-1": 20, "speed_km_per_s": 3.8, "lifetime_ps": 47, "percent_of_heat": 1.5}, {"branch": 1, "at": "q = (1/9, 1/17, 1/9)", "equivalent_wavevectors": 4, "frequency_cm-1": 19, "speed_km_per_s": 1.9, "lifetime_ps": 110, "percent_of_heat": 1.2}], "heat_capacity_weighted_anharmonic_linewidth_percent_of_frequency": 3.0, "that_linewidth_without_four_phonon_scattering_percent": 1.6, "cubic_forces_at_classical_thermal_displacements_percent_of_harmonic": 26, "four_phonon_percent_of_heat_carrying_phonons_scattering": 16, "tunnelling_percent_of_conductivity": 8}, "structure": {"cell": {"a": 7.763, "b": 4.484, "c": 7.786, "beta": 109.41}, "sites": [["Ba", "1a", 0, 0, 0], ["Ba", "1e", 0.5, 0.5, 0], ["Sr", "1f", 0, 0.5, 0.5], ["Ca", "1g", 0.5, 0, 0.5], ["Se", "2m", 0.2496, 0, 0.7316], ["Se", "2n", 0.2628, 0.5, 0.2718]], "relaxed_in": "r²SCAN+rVV10", "starting_structure": "a calculated one from the Alexandria database"}, "ground_state": {"method": "r²SCAN+rVV10", "program": "dft", "energy_above_hull_meV_per_atom": 31, "magnetic_order": "none"}, "notes_on_the_results": {"notes": ["The direction of the lowest principal value lies 33° from the normal to b and c.", "The conductivity would be 24% higher without four-phonon scattering, and 1% lower in the relaxation-time approximation.", "Our own correction for the longest sound waves, which phono3py's mesh samples poorly, gives 8% of the conductivity.", "The grains' walls are taken to scatter every phonon. The conductivity in grains includes 0.18 W/(m K) of tunnelling, which was calculated again with the walls' scattering added to the modes' widths. The values by axis within one grain include tunnelling.", "Tunnelling isn't calculated again for the mean values without four-phonon scattering and with one isotope of each element, but is held at 0.18 W/(m K).", "By the fitted force constants, the lowest optical mode at Γ is 60 cm⁻¹, with 54% of its kinetic energy on Ba (30% on Ba1 and 24% on Ba2) and 37% on Se (21% on Se2 and 16% on Se1); and the lowest mode of the waves that double the cell, at q = (1/2, 0, 1/2), is 43 cm⁻¹, with 40% of its kinetic energy on Ba (40% on Ba2), 38% on Se (38% on Se1) and 22% on Sr. A mode can be low because its atoms are heavy, so these shares needn't show which atom is held most loosely.", "A separate calculation of its harmonic spectrum, by frozen waves, found no imaginary mode at its own wavevectors."]}, "run_times": {"this_property": ["Drawing of randomly displaced supercells: 1 s on 4 vCPUs (Intel Xeon).", "r²SCAN+rVV10 single point, 152 runs: from 9 s (40 atoms, 4 k-points) to 47 s (40 atoms, 12 k-points) on 16 vCPUs (Intel Xeon), summing to 48 min.", "r²SCAN+rVV10 single point, 30 runs: from 28 s (32 atoms, 4 k-points) to 41 s (24 atoms, 2×2×2 k-mesh) on 4 vCPUs (Intel Xeon), summing to 17 min.", "r²SCAN DFPT permittivity and Born charges with their ground state (8 atoms, 54 k-points, further k-points of its own for the field's response): 34 s on 16 vCPUs (Intel Xeon).", "phono3py and FourPhonon, phonon Boltzmann transport with three-phonon scattering and randomly sampled four-phonon processes, after a fit of force constants to given forces (8 atoms, 1,377 three-phonon q-points): 5.5 min on 16 vCPUs (AMD EPYC).", "Together these used 16 vCPU-hours."]}}